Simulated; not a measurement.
{"material": "amorphous La₄₂Zr₃₉Hf₁₉ oxide", "family": "amorphous high-κ oxides", "design": {"base": "La", "second": "Hf", "second_percent": 19, "third": "Zr", "third_percent": 39, "fourth": null, "fourth_percent": 0, "nitrogen": 0}, "nominal_atomic_percent": {"Hf": 6.81, "La": 15.05, "O": 64.16, "Zr": 13.98}, "method": "The learned potential PET-MAD-S 1.6 cooled 6 melts of about 100 atoms (starting temperature 4100 to 4400 K) at 91 to 800 K/ps, with its pressure corrected to DFT's, to 45% of their starting temperature, and then to 300 K in a few ps. r²SCAN+rVV10 then relaxed each glass's atoms and volume at 0 K. Springs kept the hot anions from pairing. So fast a quench leaves more disorder than a real glass has, and the composition may really crystallise or unmix. VASP then calculated the cells in r²SCAN+rVV10 at one k-point, without spin. A cell counts as relaxed if no force is over 0.15 eV/Å. A learned potential proposes how the ions follow a strain or a field, and directions in which it slides are pinned. That can leave one cell's modulus a fifth too high. The moduli are Voigt's averages, an upper bound. Neighbours are counted within 1.32 times the cation's usual distance to its three nearest anions, and their means are over the cations. The mean bond length averages each kind of bond's median. The formation energy is from the elements' crystals and molecules, whose runs had their own cutoff and k-meshes, with no correction. The electrons' responses are plain r²SCAN's. The spectrum is of independent electrons on a finer mesh, with the empty bands raised by HSE06's shift. Tauc's line is fitted where α is 30,000 to 200,000 per cm, and no gap is given where it ends well below the cells' lowest transitions. The index is at 633 nm, from ε∞ in a finite field, with that spectrum's dispersion.", "check_against_measurements": {"summary": "Against measurements on dense films and bulk glasses of oxides and oxynitrides, this method's mean error, and its root-mean-square error in a change, were: density 1% low and 5% (45 cases); Young's modulus 18% low and 21% (29 cases); index 1% high and 3% (34 cases); dielectric constant κ 3% low and 37% (76 cases); Tauc gap 13% low and 23% (31 cases, and 1 with no value). Over amorphous materials of all sorts, they were 1% high and 2% for 50 bond lengths, and 1% high and 13% for 53 coordination numbers. No formation energy or thermal conductivity was compared.", "properties": {"density": {"bar": "met", "least_change_taken_as_resolved": "12%"}, "Young's modulus": {"bar": "missed, with an error in a change of 21% (23% among films), against a bar of 11% and 64% for predicting no change", "least_change_taken_as_resolved": "26%"}, "refractive index": {"bar": "missed, with an error in a change of 4.1% among films, against a bar of 3.5% and 19% for predicting no change", "least_change_taken_as_resolved": "7%"}, "dielectric constant κ": {"bar": "missed, with an error in a change of 37% (45% among films), against a bar of 15% and 90% for predicting no change", "least_change_taken_as_resolved": "57%"}, "Tauc gap": {"bar": "missed, with an error in a change of 23%, against a bar of 9% and 39% for predicting no change", "least_change_taken_as_resolved": "26%"}, "mean bond length": {"bar": "missed, with an error in a change of 2.7% among films, against a bar of 2% and 22% for predicting no change", "least_change_taken_as_resolved": "4%"}, "mean coordination number": {"bar": "missed, with an error in a change of 13% (15% among films), against a bar of 10% and 69% for predicting no change", "least_change_taken_as_resolved": "17%"}}}, "known_limit": "In the comparison with measurements, five of nine films with much La or Zr had a calculated κ of 1.6 to 1.8 times the measured one, though two of LaLuO₃ had a third too little. So a rise in κ that comes from adding either may not be real.", "density_g_per_cm3": {"mean": 6.463, "standard_error": 0.079, "cells": 6}, "youngs_modulus_gpa": {"mean": 107.231, "standard_error": 7.743, "cells": 6}, "refractive_index": {"mean": 2.107, "standard_error": 0.015, "cells": 4}, "static_dielectric_constant": {"mean": 23.779, "standard_error": 0.496, "cells": 4}, "tauc_gap_ev": {"mean": 5.255, "standard_error": 0.033, "cells": 4}, "mean_coordination": {"mean": 6.526, "standard_error": 0.084, "cells": 6}, "mean_bond_length_angstrom": {"mean": 2.278, "standard_error": 0.007, "cells": 6}, "formation_energy_ev_per_atom": {"mean": -3.715, "standard_error": 0.007, "cells": 6}, "reuss_lower_bound_on_youngs_modulus_gpa": 98.754, "neighbours": {"Hf": {"O": {"number": 6.268, "median_distance_angstrom": 2.106}}, "La": {"O": {"number": 7.078, "median_distance_angstrom": 2.482}}, "O": {"Hf": {"number": 0.668, "median_distance_angstrom": 2.106}, "La": {"number": 1.655, "median_distance_angstrom": 2.482}, "Zr": {"number": 1.322, "median_distance_angstrom": 2.11}}, "Zr": {"O": {"number": 6.06, "median_distance_angstrom": 2.11}}}, "spectrum": {"note": "Near and below the gap it includes the defect states that so fast a quench leaves.", "photon_energy_ev": [4.3, 4.8, 5.3, 5.8, 6.3, 6.8, 7.3, 7.8, 8.3], "epsilon_2": [0.0, 0.0, 0.041, 0.561, 1.888, 3.684, 5.069, 5.325, 5.169]}, "notes_on_the_results": {"remarks": ["1 of the 6 melts showed Bragg peaks at first, and ended amorphous only when cooled again, faster.", "HSE06's highest filled and lowest empty levels at Γ, which may be a defect's, lie 4.84, 5.21, 5.18, 5.29 eV apart in the cells. It puts the six levels on each side of the gap 1.12 eV further apart, on average, than r²SCAN does.", "Tauc's line is fitted to the cells' mean r²SCAN spectrum of independent electrons, raised by that much, where α is 30,000 to 200,000 cm⁻¹. α first reaches 10,000 cm⁻¹ at 5.45 eV and 100,000 cm⁻¹ at 6.00 eV.", "The cells' own indices are 2.115, 2.073, 2.093, 2.145, and those cells' mean density is 6.532 g/cm³."]}, "run_times": ["melt and quench on the learned potential PET-MAD-S 1.6 (with VASP's single points, to correct its pressure), 6 runs (98 to 103 atoms): 4,876 to 12,892 s each on 4 vCPUs (AMD EPYC, Intel Xeon).", "r²SCAN+rVV10 relaxation in VASP, 6 runs (98 to 103 atoms): 380 to 9,905 s each on 16 vCPUs (AMD EPYC, Intel Xeon).", "r²SCAN response to a field in VASP, 4 runs (98 to 103 atoms): 3,313 to 6,340 s each on 16 vCPUs (AMD EPYC).", "r²SCAN+rVV10 force constants in VASP, 4 runs (98 to 103 atoms): 994 to 3,638 s each on 16 vCPUs (AMD EPYC, Intel Xeon).", "r²SCAN+rVV10 elastic constants in VASP, 6 runs (98 to 103 atoms): 1,100 to 2,341 s each on 16 vCPUs (AMD EPYC, Intel Xeon).", "HSE06 levels in VASP, 4 runs (98 to 103 atoms): 340 to 628 s each on 16 vCPUs (AMD EPYC, Intel Xeon).", "r²SCAN optical spectrum in VASP, 4 runs (98 to 103 atoms): 1,002 to 1,281 s each on 16 vCPUs (AMD EPYC, Intel Xeon)."]}